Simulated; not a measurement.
{"formula": "C17H18N2S2", "space_group": "P-1", "property": "Bader charges", "method": {"name": "r²SCAN+rVV10, with Bader's analysis of the density", "program": "our DFT code", "known_error": "In our tests on over 100 crystals, our DFT code's and VASP's mean charges of an element differed by 0.01 e in the median, and by about 0.3 e at most, in perchlorates, where our DFT code's match a calculation with all the electrons."}, "notes": ["Sites are numbered by element in the order of the structure's list, and are given only where an element's atoms differ by 0.05 e or more.", "A Bader charge is not an oxidation state: in a salt it's usually smaller, and in an alloy it also counts how the atoms share the space.", "Our own script averages the atoms' charges, and gives any maximum of the density on a bond between two like atoms of a non-metal or metalloid to those atoms.", "The remaining notes are on the crystal's structure and ground state.", "In a crystal of molecules, the gap in r²SCAN+rVV10 was typically 35 to 45% narrower than by G₀W₀ in our tests."], "structure": {"cell": {"a": 8.078, "b": 9.689, "c": 10.031, "alpha": 85.46, "beta": 78.06, "gamma": 83.04}, "sites": [["C", "2i", 0.0195, 0.1726, 0.2383], ["C", "2i", 0.0304, 0.1481, 0.3748], ["C", "2i", 0.0577, 0.2026, 0.0128], ["C", "2i", 0.1018, 0.79, 0.5299], ["C", "2i", 0.1166, 0.7407, 0.8026], ["C", "2i", 0.1398, 0.1984, 0.8683], ["C", "2i", 0.1503, 0.3241, 0.7896], ["C", "2i", 0.2069, 0.0737, 0.8075], ["C", "2i", 0.229, 0.3243, 0.6528], ["C", "2i", 0.2492, 0.4606, 0.1451], ["C", "2i", 0.2418, 0.7087, 0.5688], ["C", "2i", 0.2509, 0.6827, 0.7053], ["C", "2i", 0.2806, 0.5081, 0.277], ["C", "2i", 0.2852, 0.0744, 0.6702], ["C", "2i", 0.2994, 0.0646, 0.1058], ["C", "2i", 0.2975, 0.1996, 0.5929], ["C", "2i", 0.3082, 0.9202, 0.1766], ["H", "2i", 0.1367, 0.0863, 0.4077], ["H", "2i", 0.094, 0.804, 0.4231], ["H", "2i", 0.1, 0.4209, 0.8375], ["H", "2i", 0.1363, 0.4054, 0.1624], ["H", "2i", 0.1672, 0.5703, 0.3292], ["H", "2i", 0.198, 0.9756, 0.867], ["H", "2i", 0.2316, 0.5481, 0.0717], ["H", "2i", 0.2275, 0.8564, 0.138], ["H", "2i", 0.2368, 0.4225, 0.5932], ["H", "2i", 0.2675, 0.9236, 0.2869], ["H", "2i", 0.3082, 0.4188, 0.3457], ["H", "2i", 0.3355, 0.9763, 0.6245], ["H", "2i", 0.3433, 0.6642, 0.4906], ["H", "2i", 0.3511, 0.0577, -0.0028], ["H", "2i", 0.356, 0.6173, 0.7373], ["H", "2i", 0.3591, 0.2003, 0.4859], ["H", "2i", 0.3875, 0.5711, 0.2575], ["H", "2i", 0.4385, 0.8698, 0.1555], ["N", "2i", 0.0889, 0.7241, 0.943], ["N", "2i", 0.1283, 0.1338, 0.1181], ["S", "2i", 0.4281, 0.35, 0.0527], ["S", "2i", 0.4392, 0.1701, 0.1712]], "relaxed_in": "r²SCAN+rVV10", "starting_structure": "a measured one from the Crystallography Open Database"}, "values": {"mean_charges_e": {"C": 0.1, "H": 0.05, "N": -1.27, "S": -0.04}, "charges_of_unlike_sites_e": {"C1": 0.35, "C2": 0.0, "C3": 1.03, "C4": -0.04, "C5": 0.44, "C6": -0.01, "C7": -0.03, "C8": -0.05, "C9": -0.04, "C10": -0.1, "C11": -0.05, "C12": -0.03, "C13": -0.01, "C14": -0.04, "C15": 0.32, "C16": -0.05, "C17": -0.03, "H1": 0.06, "H2": 0.05, "H3": 0.07, "H4": 0.04, "H5": 0.02, "H6": 0.07, "H7": 0.11, "H8": 0.06, "H9": 0.06, "H10": 0.02, "H11": 0.01, "H12": 0.06, "H13": 0.04, "H14": 0.08, "H15": 0.07, "H16": 0.05, "H17": 0.01, "H18": 0.04, "N1": -1.24, "N2": -1.3}, "mean_basin_volumes_Å3": {"C": 10.3, "H": 6.6, "N": 13.6, "S": 25.0}}, "ground_state": {"method": "r²SCAN+rVV10", "program": "our DFT code", "energy_above_hull_meV_per_atom": 151, "magnetic_order": "none"}, "notes_on_the_results": {"notes": ["The basins leave out 2% of the cell, where the density is under 0.001 electrons per bohr³."]}, "run_times": {"this_property": ["Our DFT code, r²SCAN+rVV10 single point with Bader charges (78 atoms, 60 k-points): 36 s on 16 vCPUs (AMD EPYC)."]}}